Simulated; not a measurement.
{"formula": "V3O5F", "space_group": "Amm2", "property": "effective masses", "method": {"name": "r²SCAN+U without spin–orbit coupling or phonons, as the bare bands' conductivity masses, averaged over each edge's carriers at 300 K", "program": "The DFT code and BoltzTraP2 26.3.1", "known_error": "We have no test on magnets, whose masses depend strongly on the functional and the U."}, "notes": ["A carrier's mass is the harmonic mean over directions.", "The distance to the next band is the least at one k-point, among the states within 0.1 eV of the edge.", "A density-of-states mass is that of one band with both spins which would hold as many carriers.", "The moments are held in their order, which a real crystal may have lost at 300 K. Another order, even of nearly the same energy, can halve or double a heavy mass.", "Values are capped at 50 mₑ. A heavier mass is only rough, and the interpolation's noise can make it far too light.", "These masses can depend strongly on the U, and with the same U two codes differed by a quarter in one of our tests. Real carriers in such a crystal may hop as small polarons, which are left out.", "Coordinates of k are in the reciprocal axes of the conventional cell.", "The remaining notes are on the crystal's structure and ground state.", "In our tests on oxides, the gap in r²SCAN with a U missed measured ones by 0.5 eV on average, and was about as often too wide as too narrow.", "r²SCAN+U can choose the wrong magnetic order, or give one to a crystal that really has none."], "caution": "Some of these results are doubtful; see the notes after them.", "values": {"electron_mass_mₑ": 2.2, "electron_masses_by_direction_mₑ": {"along b": 0.92, "along a": 7.5, "along c": 7.6}, "electron_density_of_states_mass_mₑ": 2.1, "effective_density_of_conduction_states_at_300_K_per_cm3": 7.7e+19, "conduction_bottom_at": "zone-boundary point k = (0.5, 0, 0)", "distance_to_the_next_conduction_band_of_its_spin_eV": 0.0, "distance_to_the_conduction_bottom_of_the_other_spin_eV": 1.07, "hole_mass_mₑ": 2.1, "hole_masses_by_direction_mₑ": {"along b": 1.3, "along c": 1.5, "along a": "over 50"}, "hole_density_of_states_mass_mₑ": 3.3, "effective_density_of_valence_states_at_300_K_per_cm3": 1.5e+20, "valence_top_at": "near k = (0.5, 0, 0.5)", "distance_to_the_next_valence_band_of_its_spin_eV": 0.2, "distance_to_the_valence_top_of_the_other_spin_eV": 1.7}, "structure": {"cell": {"a": 9.064, "b": 6.232, "c": 6.53}, "sites": [["V", "2a", 0, 0, 0], ["V", "2b", 0.5, 0, 0.4973], ["V", "4c", 0.1551, 0, 0.4984], ["V", "4c", 0.3358, 0, 0.9572], ["O", "2a", 0, 0, 0.303], ["O", "2a", 0, 0, 0.6904], ["O", "4c", 0.3342, 0, 0.6921], ["O", "4e", 0.5, 0.1939, 0.9954], ["O", "8f", 0.1755, 0.2044, 0.9957], ["F", "4c", 0.3325, 0, 0.2911]], "relaxed_in": "r²SCAN+U (U = 1 eV on V)", "starting_structure": "a calculated one from the Alexandria database"}, "ground_state": {"method": "r²SCAN+U", "program": "dft", "energy_above_hull_meV_per_atom": 6, "magnetic_order": "ferromagnetic"}, "notes_on_the_results": {"notes": ["Holes, whose edge lies at a point near k = (0.5, 0, 0.5): 1.33 mₑ along b, 1.48 along c and 260 along a, with a harmonic mean of 2.09. Their density-of-states mass, that of one band with both spins which would hold as many carriers as all their valleys do, is 3.32 mₑ. At the edge's own wavevector, the next band of its spin lies 0.34 eV lower. Among the states within 0.1 eV of the edge, that vertical distance falls to about 0.20 eV. The other spin's edge lies about 1.70 eV lower.", "The gap of these bands, 0.38 eV, is well under HSE06's, 1.68, but HSE06 can overstate the gaps of such compounds, so either may be the nearer.", "The real crystal may be a metal, without these band edges.", "The remaining notes are on the crystal's structure and ground state.", "The crystal lies 6 meV per atom above another structure of this formula, one from the Materials Project in space group Pmn2_1."]}, "run_times": {"this_property": ["r²SCAN+U single point with band energies, 6 runs (18 atoms, 192 k-points, spin-polarised): from 23 s (bands at 62 k-points) to 74 s (bands at 275 k-points) on 16 vCPUs (AMD EPYC), summing to 5.2 min.", "BoltzTraP2, band interpolation and Boltzmann transport (18 atoms, 7 bands, 688 irreducible k-points): 33 s on 4 vCPUs (AMD EPYC).", "Together these used 85 vCPU-minutes."]}}